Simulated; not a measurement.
{"reaction": "[Hf(OH)₄(H₂O)₂] + C₆H₆O₂ ⇌ [Hf(C₆H₄O₂)(OH)₂(H₂O)₂] + 2 H₂O", "what": "Exchange of hydroxide, oxide or water for C₆H₆O₂, to give Hf(IV) with 1 × catecholate, at a net charge of 0", "ligand": {"name": "catecholate", "as_a_neutral_molecule": "C₆H₆O₂", "SMILES_without_its_movable_protons,_and_with_its_donors_numbered": "[O-:1]c1ccccc1[O-:2]"}, "about": "An equilibrium in water at 25 °C and infinite dilution, of the sort that decides what wet etches, cleans and polishes dissolve and keep in solution. A complex here has one central atom, and is given in its lowest form found, with whatever number of bound waters that has. Ions and ligands are crossed to fill series, so many of these species would really precipitate, polymerise or react further, or form too slowly to be seen, and none of that is considered.", "series": ["Exchange of hydroxide, oxide or water for C₆H₆O₂, to give M(IV) with 1 × catecholate, at a net charge of 0", "Exchange of hydroxide, oxide or water for L, with a charge of 0, to give Hf(IV) with 1 × L, at a net charge of 0", "Exchange of hydroxide, oxide or water for C₆H₆O₂, to give Hf(IV) with n × catecholate, at a net charge of 0", "Exchange of hydroxide, oxide or water for C₆H₆O₂, to give Hf(IV) with 1 × catecholate, at a net charge of q"], "method": {"solvent": "There are two models of the water, both inside a continuum. The fuller one gives each solute 12 explicit outer waters, beyond any that are bound to its centre. The other has no outer waters. The continuum has no hydrogen bonds, and hydrates small or highly charged ions too weakly, so without outer waters a reaction that neutralises charge is often too favourable by many powers of ten.", "structures": "The learned potential OrbMol-v2, with a cheap continuum and corrections from DFT, searched the number of bound waters, the donors, the protons' places, the shape and the conformation. The lowest forms were then relaxed in B3LYP-D4 by PySCF, in C-PCM water with SMD's radii, with def2-SVP on H to F, def2-TZVP on heavier atoms (less the main groups' f functions), and diffuse functions on N, chalcogens and halogens. They were ranked by their free energy in ωB97M-V, the main method, less 8 kJ/mol for each bound water, which is our estimate of its gain from outer waters. The lowest was given outer waters, as were any close second and any likely form with one or two more bound waters, which may last only among outer ones. The lowest of those was then taken, by that method and the potential's vibrations, or by DFT's own where those were in doubt. It's used in every method. The model with no outer waters uses the form from which that cluster was begun, which needn't be its own lowest. Except under its clusters, a species is described below as it is with no outer waters.", "outer_waters": "The learned potential searched about 250 arrangements of the outer waters on that form, and B3LYP-D4 relaxed the whole of the likeliest cluster in which the solute keeps its protons and ligands. Its vibrations are from one-sided differences of DFT's forces, less the potential's estimate of their anharmonic error. A solute X has the chemical potential of X(H₂O)₁₂, less that of (H₂O)₁₂ at a twelfth of the liquid's concentration. One minimum so stands for the liquid's many arrangements. Bound waters may come off as it relaxes, which leaves more than 12 outer ones, and those further ones are subtracted at water's own chemical potential. The solute's conformation isn't searched again among the waters, so it may keep an inner hydrogen bond that they would really open. A free ligand, or an ion with only water's ligands, usually has the mean of two or three independent searches. Any CCSD(T) value with outer waters is ωB97M-V's, plus what CCSD(T) changes in the reaction without them, in which each proton is for this counted as H₃O⁺ less H₂O. There is none if a species has another form among the waters.", "free_energies": "All methods share the terms for nuclear motion: a rigid rotor with B3LYP-D4's unscaled harmonic vibrations, from differences of its forces, with Grimme's free-rotor entropy for modes under about 100 cm⁻¹. Small imaginary wavenumbers, which waters' nearly free turns often give, count as real. The terms include the spin's multiplicity and the symmetry number, which for a complex and its clusters is that of its donors on the nearest ideal polyhedron, halved if it's chiral and its ligand isn't. A linear complex has the whole molecule's, if that is larger. Other forms, conformers and orbital degeneracy aren't counted. Solutes are at 1 mol/L, and water is the pure liquid.", "stand_ins": "So it searched again, with a closed-shell element standing in for the centre, for the outer waters of [Hf(OH)₄(H₂O)₂], and for the outer waters of [Hf(C₆H₄O₂)(OH)₂(H₂O)₂]. DFT relaxed both results with the real element, and the second was taken if it was clearly lower or a new form.", "energies": "Final energies are single points by PySCF, in the def2-TZVPD basis with density fitting, in SMD's continuum of water at 25 °C, with SMD18's radii for Br and I and at least 2 Å for each metal. Elements past Kr have def2's scalar-relativistic core potentials, and there is no other relativity, no spin–orbit coupling and no counterpoise correction. The second continuum is C-PCM, with 1.2 times the van der Waals radii (1.32 Å for H, and at least 2.4 Å for metals) and no surface tensions. The values in a vacuum are on the same structures. There most ions with two or more negative charges don't bind their last electrons, which only the basis holds in. CCSD(T) is a composite estimate of its basis limit in a vacuum, with ωB97M-V's solvation energy added: Hartree–Fock in quadruple zeta, MP2's correlation extrapolated from triple and quadruple zeta (both by PySCF), and Psi4's DLPNO-CCSD(T) less its local MP2 in triple zeta, with its normal cut-offs, but for a tight one on pairs and looser ones on triples. The bases are jun-cc-pV(n+d)Z for H, B to F and Al to Cl, cc-pwCVnZ for the d block, and aug-cc-pwCVnZ less its highest diffuse shell for the heavier p block, with core potentials from Cu on. The d block's outer cores and the heavier p block's d shells are correlated, and other cores are frozen. On 14 small reactions of ours, the local approximation was 0.014 eV (0.6% of their mean size) from canonical CCSD(T) on average, and at most 0.04 eV (3%), and bound every complex a little too weakly.", "water": "With outer waters, a water molecule's chemical potential is the step from (H₂O)₁₂ to (H₂O)₁₃, by the means of about 16 searches of each. Without them, it's that of one molecule in the continuum, at 55.34 mol/L.", "properties": "Charges, spins and Wiberg's bond orders are of ωB97M-V's orbitals in SMD, in intrinsic atomic orbitals that are built on the free atoms' Hartree–Fock orbitals. The frontier levels are that calculation's too, where the lowest empty one is often a diffuse state, and the dipole is about the centre of mass.", "tests": "Of 464 species that were searched again with twice the starts, 13 came out over 14 kJ/mol lower with outer waters, which is 2.5 powers of ten in a constant, and 13 as much higher. The largest fall was 25 kJ/mol. Of 925 searches of outer waters on ions that had several, 1 ended over 25 kJ/mol above their middle one, or the lower of two. Such a stray is left out, but wouldn't be noticed in a complex with a ligand, which nearly always has only one. In 189 reactions with no outer waters, ωB97M-V/def2-QZVPPD was 2.9 kJ/mol from the main method on average (4.2% of their free energies' mean size). In 189 reactions with no outer waters, ωB97M-V by Psi4 was 0.9 kJ/mol from the main method on average (1.3% of their free energies' mean size).", "runs": "The runs below include those on rival forms, whose warnings needn't apply to the forms that are used."}, "results": [{"model": "with 12 outer waters", "equation": "[Hf(OH)₄(H₂O)₂] + C₆H₆O₂ ⇌ [Hf(C₆H₄O₂)(OH)₂(H₂O)₂] + 2 H₂O", "known_error": "We found too few measured constants of this sort to check it. As a rough guide, this is the check of our binding constants. Against 553 binding constants that were measured, or follow from measured constants, ωB97M-V's values with 12 outer waters were 2.5 powers of ten off on average (50% of their mean size), with a mean error of +1.8.", "scatter": "Independent searches of one solute's outer waters scatter by about 6 kJ/mol, which here is a standard deviation of about 1.3 in the value.", "log₁₀ K of exchange": {"ωB97M-V": 6.0, "PBE0-D3(BJ)": 7.7, "r²SCAN-D4": 6.4, "CCSD(T)": 7.1}, "agreement": "The 4 methods agree in sign, and span 1.7, or 28% of ωB97M-V's value. They share the structures and the model of the water, whose errors aren't in that spread."}, {"model": "with no outer waters", "equation": "[Hf(OH)₄(H₂O)₂] + C₆H₆O₂ ⇌ [Hf(C₆H₄O₂)(OH)₂(H₂O)₂] + 2 H₂O", "known_error": "We found too few measured constants of this sort to check it. As a rough guide, this is the check of our binding constants. Against 553 binding constants that were measured, or follow from measured constants, ωB97M-V's values with no outer waters were 9.3 powers of ten off on average (185% of their mean size), with a mean error of +9.3.", "log₁₀ K of exchange": {"ωB97M-V": 5.6, "PBE0-D3(BJ)": 6.1, "r²SCAN-D4": 5.8, "LC-ωPBE-D3(BJ)": 6.1, "CCSD(T)": 6.8}, "agreement": "The 5 methods agree in sign, and span 1.2, or 21% of ωB97M-V's value. They share the structures and the model of the water, whose errors aren't in that spread.", "in_another_continuum": {"ωB97M-V in C-PCM": 4.7}}], "free_energy's_parts_kJ_per_mol": {"ωB97M-V energy in a vacuum": -10.2, "ωB97M-V SMD solvation": -12.1, "B3LYP-D4 nuclear motion, with spin and symmetry": -10.0, "total with no outer waters": -32.2, "ωB97M-V change to the model with outer waters": -1.8, "total with 12 outer waters": -34.0}, "species": [{"species": "[Hf(OH)₄(H₂O)₂]", "spin": "singlet", "coordination_number": 6, "shape": "distorted octahedral", "opposite_each_other": ["H₂O and OH", "H₂O and OH", "OH and OH"], "bonds_to_the_centre": [{"donor": "OH", "B3LYP-D4_lengths_Å": [2.021, 2.024, 2.038, 2.04], "ωB97M-V_bond_orders": [0.82, 0.81, 0.76, 0.76]}, {"donor": "H₂O", "B3LYP-D4_lengths_Å": [2.356, 2.368], "ωB97M-V_bond_orders": [0.29, 0.28]}], "ωB97M-V_charges_e": {"Hf": 1.69, "H₂O, on average": 0.17, "OH, on average": -0.51}, "most_positive_proton": {"on": "O", "ωB97M-V_charge_e": 0.435, "B3LYP-D4_bond_length_Å": 0.971}, "ωB97M-V_levels_eV": {"highest filled": -10.552, "lowest empty": 0.599}, "ωB97M-V_dipole_D": 15.72, "ωB97M-V_SMD_solvation_energy_kJ_per_mol": -217.2, "CCSD_T1_diagnostic": 0.015, "B3LYP-D4_zero_point_energy_kJ_per_mol": 253.5, "symmetry_number": 2, "searched": {"relaxations by the learned potential": 264, "constitutions ranked by DFT": 9, "forms that DFT began to relax": 6}, "other_forms": [{"form": "[Hf(OH)₄(H₂O)]", "spin": "singlet", "shape": "trigonal bipyramidal", "donors": {"OH": 4, "H₂O": 1}, "free_energy_above_it_with_no_outer_waters_kJ_per_mol": {"ωB97M-V": 10.7, "PBE0-D3(BJ)": 4.7, "r²SCAN-D4": 11.2, "LC-ωPBE-D3(BJ)": 7.1}}], "its_clusters_with_outer_waters": [{"hydrogen_bonds_given_to_the_outer_waters": 7, "hydrogen_bonds_taken_from_them": 5, "ωB97M-V_charge_on_them_e": 0.03, "B3LYP-D4_bonds_to_the_centre_Å": {"OH": [1.998, 2.036, 2.067, 2.097], "H₂O": [2.283, 2.369]}, "ωB97M-V_chemical_potential_less_that_with_no_outer_waters_kJ_per_mol": -18.2}, {"hydrogen_bonds_given_to_the_outer_waters": 8, "hydrogen_bonds_taken_from_them": 5, "ωB97M-V_charge_on_them_e": 0.0, "B3LYP-D4_bonds_to_the_centre_Å": {"OH": [2.013, 2.021, 2.071, 2.114], "H₂O": [2.293, 2.334]}, "ωB97M-V_chemical_potential_less_that_with_no_outer_waters_kJ_per_mol": -17.4}, {"hydrogen_bonds_given_to_the_outer_waters": 6, "hydrogen_bonds_taken_from_them": 4, "ωB97M-V_charge_on_them_e": 0.13, "B3LYP-D4_bonds_to_the_centre_Å": {"OH": [2.0, 2.057, 2.061, 2.087], "H₂O": [2.28, 2.326]}, "ωB97M-V_chemical_potential_less_that_with_no_outer_waters_kJ_per_mol": -18.5}]}, {"species": "C₆H₆O₂", "spin": "singlet", "the_ligands'_movable_protons_are_on": {"phenolic O": 2}, "most_positive_proton": {"on": "O", "ωB97M-V_charge_e": 0.426, "B3LYP-D4_bond_length_Å": 0.97}, "ωB97M-V_most_negative_donor's_charge_e": -0.57, "ωB97M-V_levels_eV": {"highest filled": -8.312, "lowest empty": 1.026}, "ωB97M-V_dipole_D": 3.54, "ωB97M-V_SMD_solvation_energy_kJ_per_mol": -33.1, "CCSD_T1_diagnostic": 0.0114, "B3LYP-D4_zero_point_energy_kJ_per_mol": 284.4, "symmetry_number": 1, "searched": {"relaxations by the learned potential": 132, "constitutions ranked by DFT": 1, "forms that DFT began to relax": 2}, "its_clusters_with_outer_waters": [{"hydrogen_bonds_given_to_the_outer_waters": 2, "hydrogen_bonds_taken_from_them": 3, "ωB97M-V_charge_on_them_e": 0.05, "ωB97M-V_chemical_potential_less_that_with_no_outer_waters_kJ_per_mol": 5.6}, {"hydrogen_bonds_given_to_the_outer_waters": 2, "hydrogen_bonds_taken_from_them": 3, "ωB97M-V_charge_on_them_e": 0.03, "ωB97M-V_chemical_potential_less_that_with_no_outer_waters_kJ_per_mol": 10.7}, {"hydrogen_bonds_given_to_the_outer_waters": 2, "hydrogen_bonds_taken_from_them": 3, "ωB97M-V_charge_on_them_e": 0.04, "ωB97M-V_chemical_potential_less_that_with_no_outer_waters_kJ_per_mol": 4.7}]}, {"species": "[Hf(C₆H₄O₂)(OH)₂(H₂O)₂]", "spin": "singlet", "coordination_number": 6, "shape": "distorted octahedral", "opposite_each_other": ["H₂O and OH", "H₂O and phenolic O of C₆H₄O₂", "OH and phenolic O of C₆H₄O₂"], "bonds_to_the_centre": [{"donor": "phenolic O of C₆H₄O₂", "B3LYP-D4_lengths_Å": [2.082, 2.112], "ωB97M-V_bond_orders": [0.65, 0.57]}, {"donor": "OH", "B3LYP-D4_lengths_Å": [2.004, 2.009], "ωB97M-V_bond_orders": [0.86, 0.85]}, {"donor": "H₂O", "B3LYP-D4_lengths_Å": [2.273, 2.315], "ωB97M-V_bond_orders": [0.34, 0.31]}], "ωB97M-V_charges_e": {"Hf": 1.74, "C₆H₄O₂": -1.2, "OH, on average": -0.47, "H₂O, on average": 0.2}, "most_positive_proton": {"on": "O", "ωB97M-V_charge_e": 0.448, "B3LYP-D4_bond_length_Å": 0.971}, "ωB97M-V_levels_eV": {"highest filled": -7.671, "lowest empty": 0.603}, "ωB97M-V_dipole_D": 14.54, "ωB97M-V_SMD_solvation_energy_kJ_per_mol": -200.7, "CCSD_T1_diagnostic": 0.0145, "B3LYP-D4_zero_point_energy_kJ_per_mol": 415.5, "symmetry_number": 0.5, "searched": {"relaxations by the learned potential": 528, "constitutions ranked by DFT": 62, "forms that DFT began to relax": 12}, "other_forms": [{"form": "[Hf(C₆H₅O₂)(OH)₃(H₂O)₂]", "spin": "singlet", "shape": "octahedral", "donors": {"phenolic O of C₆H₅O₂": 1, "H₂O": 2, "OH": 3}, "the_ligands'_movable_protons_are_on": {"phenolic O": 1}, "free_energy_above_it_with_no_outer_waters_kJ_per_mol": {"ωB97M-V": 14.9, "PBE0-D3(BJ)": 13.7, "r²SCAN-D4": 12.4, "LC-ωPBE-D3(BJ)": 15.7}}], "B3LYP-D4_harmonic_wavenumbers_cm⁻¹": "29 56 64 86 115 122 129 146 160 169 180 192 211 219 245 247 257 261 306 323 334 343 398 467 498 508 520 545 559 575 581 606 641 756 763 819 872 873 945 986 1037 1105 1144 1216 1279 1283 1370 1477 1512 1561 1563 1624 1629 3168 3175 3183 3192 3745 3748 3824 3827 3836 3855", "B3LYP-D4_atoms_Å": "Hf 0.000 0.000 0.000; O -1.121 1.358 -1.166; C -1.631 2.426 -0.522; C -2.354 3.456 -1.128; C -2.838 4.520 -0.345; C -2.598 4.552 1.031; C -1.869 3.520 1.649; C -1.386 2.461 0.879; O -0.670 1.423 1.363; H -2.536 3.423 -2.206; H -3.403 5.325 -0.822; H -2.974 5.382 1.635; H -1.673 3.535 2.725; O -1.295 -1.506 0.266; O 0.562 -1.008 -1.958; O 1.681 1.387 -0.780; O 1.444 -0.655 1.233; H 2.607 1.095 -0.780; H -2.209 -1.523 -0.049; H 0.438 -1.967 -2.060; H 2.179 -0.215 1.679; H 1.546 1.885 -1.603; H 1.373 -0.772 -2.437", "forms_compared_with_outer_waters": {"about": "Each is from its own search, and as DFT left it. Their free energies are by ωB97M-V and the learned potential's vibrations, and are unsure by about 10 kJ/mol. ", "forms": [{"form": "[Hf(C₆H₄O₂)(OH)₂(H₂O)₂]", "spin": "singlet", "shape": "octahedral", "donors": {"phenolic O of C₆H₄O₂": 2, "OH": 2, "H₂O": 2}, "free_energy_kJ_per_mol": 0}, {"form": "[Hf(C₆H₅O₂)(OH)₃(H₂O)₂]", "spin": "singlet", "shape": "octahedral", "donors": {"phenolic O of C₆H₅O₂": 1, "H₂O": 2, "OH": 3}, "the_ligands'_movable_protons_are_on": {"phenolic O": 1}, "free_energy_kJ_per_mol": 12}]}, "its_clusters_with_outer_waters": [{"hydrogen_bonds_given_to_the_outer_waters": 4, "hydrogen_bonds_taken_from_them": 6, "ωB97M-V_charge_on_them_e": -0.04, "B3LYP-D4_bonds_to_the_centre_Å": {"phenolic O of C₆H₄O₂": [2.106, 2.115], "OH": [2.018, 2.058], "H₂O": [2.205, 2.262]}, "ωB97M-V_chemical_potential_less_that_with_no_outer_waters_kJ_per_mol": -30.9}], "the_first_cluster's_B3LYP-D4_atoms_Å": "Hf 0.000 0.000 0.000; O -1.290 1.352 -0.990; C -1.886 2.310 -0.243; C -2.722 3.309 -0.742; C -3.280 4.248 0.143; C -3.000 4.184 1.511; C -2.159 3.180 2.019; C -1.604 2.245 1.145; O -0.783 1.237 1.514; H -2.936 3.351 -1.813; H -3.935 5.031 -0.247; H -3.436 4.918 2.194; H -1.934 3.120 3.087; O -1.174 -1.632 0.168; O 0.689 -0.741 -1.959; O 1.625 1.511 -0.439; O 1.389 -0.724 1.335; H 2.526 1.085 -0.531; H -2.063 -1.748 -0.194; H 0.733 -1.733 -2.121; H 2.036 -0.100 1.700; H 1.515 2.080 -1.256; H 1.454 -0.332 -2.444; O 0.797 -3.353 -2.318; H 1.671 -3.677 -2.583; H 0.649 -3.699 -1.400; O 0.652 -1.483 3.850; H 0.907 -1.340 2.903; H 1.401 -1.953 4.244; O 2.845 0.371 -3.188; H 3.283 -0.091 -3.918; H 3.483 0.376 -2.441; O 0.538 1.344 3.847; H 0.661 0.389 4.044; H -0.021 1.332 3.024; O 0.166 -3.985 0.254; H -0.344 -3.134 0.310; H 0.935 -3.852 0.828; O 1.516 2.793 -2.781; H 2.071 2.071 -3.145; H 0.616 2.597 -3.138; O -1.020 2.043 -3.577; H -0.951 1.244 -4.120; H -1.192 1.716 -2.654; O 4.026 0.307 -0.695; H 4.471 0.698 0.099; H 3.842 -0.634 -0.459; O 4.946 1.468 1.610; H 5.200 0.813 2.277; H 4.066 1.815 1.909; O 2.468 2.493 2.146; H 1.881 2.073 2.815; H 2.054 2.277 1.286; O 3.232 -2.253 0.034; H 2.807 -2.674 -0.728; H 2.491 -1.807 0.518; O -0.864 2.671 5.808; H -0.378 2.184 5.097; H -1.699 2.936 5.393"}], "run_times": ["a search by a learned potential (OrbMol-v2, with a cheap continuum), with single points by B3LYP-D4 in C-PCM water in PySCF, 4 runs (3 to 32 atoms): 18 to 738 s each on 8 vCPUs (AMD EPYC, Intel Xeon).", "relaxation of the likeliest forms by B3LYP-D4 in C-PCM water, in PySCF (18 atoms): 314 s on 8 vCPUs (AMD EPYC).", "a search by a learned potential (OrbMol-v2, with a cheap continuum), with single points and forces by B3LYP-D4 in C-PCM water in PySCF, 3 runs (21 to 32 atoms): 214 to 1,163 s each on 8 vCPUs (AMD EPYC).", "relaxation of the likeliest forms by B3LYP-D4 in C-PCM water, in PySCF, 2 runs (3 to 14 atoms): 17 to 51 s each on 4 vCPUs (AMD EPYC).", "vibrations by B3LYP-D4 in C-PCM water, in PySCF, 3 runs (3 to 14 atoms): 5 to 464 s each on 4 vCPUs (AMD EPYC).", "def2-TZVPD single points in PySCF, in four functionals in SMD water, and in ωB97M-V also in C-PCM and a vacuum, 9 runs (3 to 23 atoms): 11 to 1,159 s each on 4 vCPUs (AMD EPYC).", "vibrations by B3LYP-D4 in C-PCM water, in PySCF, 3 runs (15 to 26 atoms): 211 to 1,160 s each on 16 vCPUs (AMD EPYC, Intel Xeon).", "a search for forms with more bound waters by a learned potential (OrbMol-v2, with a cheap continuum), with single points by B3LYP-D4 in C-PCM water in PySCF, 2 runs (21 to 32 atoms): 96 to 350 s each on 8 vCPUs (AMD EPYC).", "a search of outer waters by a learned potential (OrbMol-v2, with a cheap continuum), 8 runs (50 to 62 atoms): 575 to 1,308 s each on 32 vCPUs (AMD EPYC, Intel Xeon).", "relaxation with outer waters by B3LYP-D4 in C-PCM water, in PySCF, 11 runs (50 to 59 atoms): 470 to 1,731 s each on 16 vCPUs (AMD EPYC, Intel Xeon).", "a search of outer waters by a learned potential (OrbMol-v2, with a cheap continuum), with a closed-shell stand-in for the centre, 5 runs (51 to 62 atoms): 645 to 2,161 s each on 32 vCPUs (AMD EPYC, Intel Xeon).", "vibrations with outer waters by B3LYP-D4 in C-PCM water, in PySCF, 15 runs (50 to 59 atoms): 1,084 to 3,431 s each on 32 vCPUs (AMD EPYC, Intel Xeon).", "def2-TZVPD single points in PySCF, in three functionals in SMD water, 6 runs (50 to 51 atoms): 753 to 1,152 s each on 16 vCPUs (AMD EPYC, Intel Xeon).", "relaxation of the likeliest forms by B3LYP-D4 in C-PCM water, in PySCF, 3 runs (29 atoms): 258 to 706 s each on 16 vCPUs (AMD EPYC, Intel Xeon).", "def2-TZVPD single points in PySCF, in four functionals in SMD water, and in ωB97M-V also in C-PCM and a vacuum, 5 runs (26 to 29 atoms): 630 to 899 s each on 8 vCPUs (AMD EPYC, Intel Xeon).", "def2-TZVPD single points in PySCF, in three functionals in SMD water, 2 runs (59 to 62 atoms): 1,054 to 1,314 s each on 32 vCPUs (AMD EPYC, Intel Xeon).", "relaxation with outer waters by B3LYP-D4 in C-PCM water, in PySCF, 2 runs (62 atoms): 1,096 to 1,283 s each on 32 vCPUs (AMD EPYC, Intel Xeon)."]}